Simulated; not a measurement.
{"film": "amorphous InGaZnO₄ of low density (5.53 g/cm³)", "defect": "one added H", "method": "Plane-wave PAW DFT in VASP 6.6.1, with the potentials In_d, Ga_d_GW, Zn, O and H, at 450 eV, in a periodic amorphous cell of about 72 metal atoms, made self-consistent at the one k-point (¼, ¼, ¼). Each run begins with a rough one in PBEsol, which in a charged cell gives a BRMIX warning, as it starts from neutral atoms. Every run is a single point at a structure that r²SCAN relaxed in our DFT code, in a cell that a learned potential had quenched. A defect's structure is a minimum from a search about one site. It needn't be the lowest there, nor its charge the stable one. The cell has one defect for about 100 O, and a uniform background cancels any charge. Its O are matched to the perfect film's by the least movement, which also names any vacant site, and a distance from the defect is from the nearest of that site and its H. r²SCAN and LAK are meta-GGAs, and HSE06 is a screened hybrid. A hyperfine coupling, as ESR or ENDOR sees it, is between the cell's one unpaired electron and a nucleus, with the atoms at rest, scalar relativity and no spin–orbit coupling. It has an isotropic (Fermi contact) part and a dipolar one, and its principal values include both. The core's polarisation is included for O, and left out for the metals. The nuclear g-factors are 5.586 for ¹H, −0.758 for ¹⁷O, 1.231 for ¹¹⁵In, 1.344 for ⁶⁹Ga and 0.350 for ⁶⁷Zn, from PySCF's table. An atom's spin is that within its own sphere, so the atoms' spins add up to less than one, and H's small sphere holds only about 37% of a neutral H atom's. The spread is the share of the atoms over which the spin lies, by the participation ratio of their spins' sizes. The pattern's standard deviation is that in field of all the ESR lines together, resolved splittings included, from the couplings of all the cell's In, Ga and H, taken as those isotopes, over all directions, at a g of 2 and in a much greater field. It isn't one line's width, and where one nucleus gives most of it, ESR may see separate lines. In, Ga and Zn count as bonded to O within 2.65, 2.35 and 2.5 Å, and to H within 2.45, 2.2 and 2.25, and H to O within 1.3.", "film's_making": "The film is modelled by 8 cubic, periodic and stoichiometric cells of 168 atoms, with no surface and no hydrogen of their own. A learned potential cooled each from a melt, at 10 K/ps from 1,900 to 700 K, in a swollen box that it then released, which left it less dense, with wider voids. r²SCAN relaxed the cells to zero pressure, though a cube keeps a shear stress of about 1 GPa, and aged them: it put a vacancy (neutral, and +2) or a proton at each O, or a hydride beside each metal atom, relaxed, undid that and relaxed again, and kept any form that was over 0.04 eV lower with no O–O or metal–metal bond. A wider search can still find lower ones. A sputtered or ALD film isn't made so, and its structure may differ.", "known_errors": "Such a form is almost never the stable one, and many sites have none. Of about 2,100, 99% lay over the mean of the two neighbouring charges in HSE06, and a neutral H atom by 1.7 to 3.2 eV. In eight small radicals in r²SCAN, each element's largest principal values were on average within 3% of those of PySCF with all electrons. In another, whose spin lies in a p orbital of O, r²SCAN's isotropic part there was 50% too large, and HSE06's 4%. At a Zn with spin in its d shell, the core's term that is left out can exceed the isotropic coupling. In six defects' cells in r²SCAN, four k-points moved the largest isotropic coupling by at most 3%, though in three the gap closed, so a larger cell, which wasn't tried, might not hold the electron so. LAK's and HSE06's values are at r²SCAN's structure, and would differ at their own. No second code has repeated a film.", "lab_check": "Against the largest principal values at ten nuclei, of interstitial Zn in ZnSe, H in CaF₂, muonium in MgO and the radicals ZnH, GaO and InO, HSE06's median miss was 5%, with eight within 30%, which passes our bars of 15% and three quarters. r²SCAN's was 5%, and LAK's 6%. But the only Ga and In among them, in GaO and InO, were 46 and 68% too small in HSE06, 30 and 44% in r²SCAN, and 10 and 12% in LAK. We found no measured coupling of a vacancy, or in a film.", "series": "Hyperfine couplings: added H atoms in amorphous InGaZnO₄ of low density (5.53 g/cm³)", "cell": {"name": "cell 7, site 152", "atoms_with_no_defect": "In24 Ga24 Zn24 O96", "side_Å": 13.14, "film's_density_g/cm³": 5.53}, "charge": "0", "hydrogen_is": "H on metal", "atoms_within_4_Å_of_the_defect_or_described_below,_by_their_numbers_in_this_cell,_xyz_in_Å": "H 168: 0.00 0.00 0.00; Zn 55: -1.10 -0.88 -0.91; Zn 66: 0.75 0.18 1.54; O 158: 0.61 1.99 0.82; O 152: 0.54 -2.10 -1.20; O 119: -2.13 1.43 0.62; O 104: 0.65 -1.75 1.99; O 91: -2.47 -1.33 0.46; O 98: -1.91 0.43 -2.08; Ga 41: -0.95 2.22 1.77; O 128: -0.45 1.00 3.07; Zn 50: 1.13 -3.03 0.50; O 144: 2.60 0.04 2.05; In 0: -2.11 2.30 -1.28; In 11: -1.47 -2.36 2.16; O 80: -1.95 -2.46 -1.83; In 12: 2.61 -1.83 -1.82; In 5: -3.57 0.21 1.45; Zn 56: 1.81 3.40 0.70; O 145: 3.79 -0.11 -1.00", "about_this_form": ["This form is a minimum in r²SCAN, but not in HSE06. Relaxing it in HSE06 in our DFT code led to another structure, with a move of 1.7 Å and a formation energy about 2.3 eV lower, whose highest electron lies in the conduction band. All values here, HSE06's included, are at r²SCAN's structure."], "electrons": "one fewer than O²⁻, OH⁻, H⁻ and H₂ need, as with a neutral H atom or a hole on O", "spin's_spread": {"r²SCAN": 0.058, "LAK": 0.059, "HSE06": 0.048}, "atom_with_the_most_spin_in_its_sphere": {"r²SCAN": "H 168", "LAK": "H 168", "HSE06": "H 168"}, "nuclei,_which_are_any_H_and_the_atoms_with_the_most_spin_or_contact_density": [{"nucleus": "¹H of atom 168", "neighbours_(and_how_many_O_each_metal_has)": "Zn at 1.67 Å (4 O), Zn at 1.72 Å (4 O); nearest O at 2.24 and 2.48 Å", "spin_in_s,_p_and_d": {"r²SCAN": "0.154 0.001 0.000", "LAK": "0.152 0.000 0.000", "HSE06": "0.193 0.000 0.000"}, "isotropic_coupling_MHz": {"r²SCAN": 598, "LAK": 586, "HSE06": 735}, "principal_values_MHz": {"r²SCAN": [596, 597, 600], "LAK": [584, 585, 587], "HSE06": [733, 735, 737]}}, {"nucleus": "¹⁷O of atom 158", "neighbours_(and_how_many_O_each_metal_has)": "Ga at 1.84 Å (4 O), Zn at 1.85 Å (4 O), Zn at 1.96 Å (4 O); H at 2.24 Å", "from_the_defect_Å": 2.24, "in_the_perfect_film": "Ga at 1.84 Å (4 O), Zn at 1.85 Å (4 O), Zn at 1.96 Å (4 O)", "moved_from_there_Å": 0.1, "spin_in_s,_p_and_d": {"r²SCAN": "0.007 0.120 0.000", "LAK": "0.008 0.128 0.000", "HSE06": "0.008 0.130 0.000"}, "isotropic_coupling_MHz": {"r²SCAN": -62, "LAK": -67, "HSE06": -62}, "principal_values_MHz": {"r²SCAN": [-39, -39, -108], "LAK": [-44, -45, -113], "HSE06": [-37, -38, -112]}}, {"nucleus": "¹⁷O of atom 152", "from_the_defect_Å": 2.48, "in_the_perfect_film": "Ga at 1.90 Å (5 O), Zn at 2.02 Å (4 O), In at 2.11 Å (6 O), Zn at 2.12 Å (5 O)", "moved_from_there_Å": 0.17, "spin_in_s,_p_and_d": {"r²SCAN": "0.005 0.093 0.000", "LAK": "0.005 0.095 0.000", "HSE06": "0.005 0.097 0.000"}, "isotropic_coupling_MHz": {"r²SCAN": -37.6, "LAK": -41.5, "HSE06": -35.6}, "principal_values_MHz": {"r²SCAN": [-19.7, -20.0, -73.2], "LAK": [-24.3, -24.8, -75.3], "HSE06": [-16.8, -17.1, -72.9]}}, {"nucleus": "⁶⁷Zn of atom 55", "neighbours": "O at 1.94, 1.99, 2.02 and 2.07 Å; H at 1.67 Å; nearest metal Ga at 2.91 Å", "from_the_defect_Å": 1.67, "in_the_perfect_film": "O at 1.96, 2.07, 2.09, 2.12 and 2.15 Å; nearest metal Ga at 2.94 Å", "moved_from_there_Å": 0.23, "spin_in_s,_p_and_d": {"r²SCAN": "-0.001 0.010 0.078", "LAK": "-0.001 0.009 0.081", "HSE06": "-0.001 0.015 0.069"}, "isotropic_coupling_MHz": {"r²SCAN": -6.5, "LAK": -7.4, "HSE06": -9.7}, "principal_values_MHz": {"r²SCAN": [-14.4, 16.1, -21.3], "LAK": [-15.6, 16.0, -22.7], "HSE06": [13.3, -18.2, -24.2]}}, {"nucleus": "⁶⁷Zn of atom 66", "neighbours": "O at 1.93, 1.96, 1.99 and 2.11 Å; H at 1.72 Å; nearest metal Ga at 2.67 Å", "from_the_defect_Å": 1.72, "in_the_perfect_film": "O at 1.91, 1.92, 1.96 and 2.05 Å; nearest metal Ga at 2.63 Å", "moved_from_there_Å": 0.23, "spin_in_s,_p_and_d": {"r²SCAN": "-0.009 0.002 0.080", "LAK": "-0.010 0.000 0.085", "HSE06": "-0.011 0.004 0.071"}, "isotropic_coupling_MHz": {"r²SCAN": -41.8, "LAK": -42.8, "HSE06": -50.5}, "principal_values_MHz": {"r²SCAN": [-32.4, -33.2, -59.9], "LAK": [-32.6, -34.2, -61.6], "HSE06": [-40.0, -44.1, -67.3]}}, {"nucleus": "⁶⁷Zn of atom 56", "neighbours": "O at 1.85, 1.96, 1.99 and 2.04 Å; nearest metal In at 3.08 Å", "from_the_defect_Å": 3.91, "in_the_perfect_film": "O at 1.85, 1.97, 2.02 and 2.06 Å; nearest metal In at 3.09 Å", "moved_from_there_Å": 0.08, "spin_in_s,_p_and_d": {"r²SCAN": "0.003 0.004 0.011", "LAK": "0.003 0.004 0.012", "HSE06": "0.003 0.005 0.007"}, "isotropic_coupling_MHz": {"r²SCAN": 11.7, "LAK": 11.0, "HSE06": 10.6}, "principal_values_MHz": {"r²SCAN": [8.8, 10.4, 15.8], "LAK": [8.0, 9.6, 15.3], "HSE06": [8.5, 9.2, 14.1]}}, {"nucleus": "¹¹⁵In of atom 11", "neighbours": "O at 2.05, 2.09, 2.10, 2.20 and 2.23 Å; nearest metal Ga at 3.07 Å", "from_the_defect_Å": 3.52, "in_the_perfect_film": "O at 2.06, 2.09, 2.09, 2.10 and 2.25 Å; nearest metal Ga at 3.00 Å", "moved_from_there_Å": 0.27, "spin_in_s,_p_and_d": {"r²SCAN": "-0.001 -0.001 0.000", "LAK": "-0.001 -0.001 0.000", "HSE06": "-0.001 -0.001 0.000"}, "isotropic_coupling_MHz": {"r²SCAN": -25.3, "LAK": -28.3, "HSE06": -23.9}, "principal_values_MHz": {"r²SCAN": [-24.8, -25.1, -25.9], "LAK": [-27.6, -28.1, -29.1], "HSE06": [-23.4, -23.8, -24.4]}}], "ESR_pattern's_standard_deviation_mT": {"whole": {"r²SCAN": 11.5, "LAK": 11.6, "HSE06": 13.8}, "without_the_nucleus_that_adds_most": {"r²SCAN": 4.4, "LAK": 5.0, "HSE06": 4.3}}, "run_times": ["r²SCAN single point with spin, and hyperfine couplings, in VASP (169 atoms): 2,477 s on 16 vCPUs (AMD EPYC).", "LAK single point with spin, and hyperfine couplings, in VASP (169 atoms): 1,831 s on 16 vCPUs (AMD EPYC).", "HSE06 single point with spin, and hyperfine couplings, in VASP (169 atoms): 3,121 s on 32 vCPUs (Intel Xeon)."]}